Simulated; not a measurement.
{"formula": "CdBeS2", "space_group": "I-42d", "property": "point defect", "of": {"defect": "S on Cd's site"}, "method": {"name": "DD-RSH-CAM supercell at one k-point, with the atoms held where r²SCAN left them after a search in PBEsol, and corrected for its size", "program": "VASP 6.6.1, with our DFT code for the band gap and the permittivities, and pydefect 0.10.1 for the correction"}, "notes": ["Charges from +4 to −2 were calculated, in a supercell of 48 atoms whose images lie 10.0 Å apart. There, at one mean-value k-point, away from Γ, VASP relaxed 29 defect structures with PBEsol, and then, with r²SCAN, the best at each charge that the defect held. A relaxation stops, often at its first step in the second functional, once it is predicted to gain under 4 meV more in the first or 8 meV in the second, and that gain is counted. One that runs out of steps may have up to 50 meV left. The size correction (after Kumagai and Oba) uses a static permittivity of 8.9 to 9.0 by axis.", "Only the nearest neighbours are listed, so longer bonds may be left out.", "The remaining notes are on the crystal's structure and ground state.", "The gap in r²SCAN is typically 20 to 30% too narrow, by our tests."], "caution": "Some of these results are doubtful; see the notes after them.", "values": {"host_band_gap_eV": 4.06, "stable_charges": null, "transition_levels": [{"charges": "+3/+1", "above_valence_band_eV": null, "below_conduction_band_eV": null}, {"charges": "+1/0", "above_valence_band_eV": 0.99, "below_conduction_band_eV": 3.07}, {"charges": "0/-1", "above_valence_band_eV": 2.5, "below_conduction_band_eV": 1.56}, {"charges": "-1/-2", "above_valence_band_eV": 2.75, "below_conduction_band_eV": 1.32}]}, "structure": {"cell": {"a": 5.47, "c": 10.183}, "sites": [["Cd", "4a", 0, 0, 0], ["Be", "4b", 0, 0, 0.5], ["S", "8d", 0.3137, 0.25, 0.125]], "relaxed_in": "r²SCAN", "starting_structure": "a calculated one from the Alexandria database"}, "ground_state": {"method": "r²SCAN", "program": "our DFT code", "energy_above_hull_meV_per_atom": 36, "magnetic_order": "none"}, "notes_on_the_results": {"notes": ["VASP then ran DD-RSH-CAM on seven of the defect's structures and on the perfect cell, with the atoms held. Those are the states that were stable in r²SCAN or might become so, and the hybrid hasn't tested any other charge. The valence-band top is the perfect cell's highest level, moved by r²SCAN's step from its k-point to the true top, and the gap of 4.1 eV is DD-RSH-CAM's by our DFT code. DD-RSH-CAM's share of exact exchange falls from 100% at short range to 19% at long range, which is the inverse of the crystal's electronic permittivity, and is half way between at 0.4 Å.", "The study in r²SCAN has these doubts. The closed shell at a charge of +2 came out unstable beside a stable open one, from whose structure it wasn't started. So a lower form or spin of it may have been missed, and its energy and levels aren't settled. The hybrid ran only on its structures, so a level beside a charge of +2 isn't settled here either.", "As the Fermi level rises through the gap, the defect's charge seems to go from +3 to +1, then 0, then −1, then −2. (+3/+1) isn't settled, and came out 0.70 eV above the valence-band top and 3.36 eV below the conduction-band bottom. It takes more than one electron at once (negative U), and there the charge +2 lies 0.48 eV higher. (+1/0) lies 0.99 eV above the valence-band top and 3.07 eV below the conduction-band bottom. (0/−1) lies 2.50 eV above the valence-band top and 1.56 eV below the conduction-band bottom. (−1/−2) lies 2.75 eV above the valence-band top and 1.32 eV below the conduction-band bottom.", "Counting from the valence-band top, the study from r²SCAN's energies, in HSE06's gap of 3.5 eV, has (+3/+1) at 0.23 eV; (+1/0) at 0.78 eV; (0/−1) at 2.12 eV; (−1/−2) at 2.48 eV. That puts (+3/+1) 3.30 eV, (+1/0) 2.74 eV, (0/−1) 1.40 eV and (−1/−2) 1.05 eV below HSE06's conduction-band bottom. Not all of that study's levels are settled.", "At a charge of +3, with one unpaired electron and 78% of the atoms' spin on two S, it has 2 S at 2.06 to 2.09 Å, where Cd had 4 S at 2.54 Å (of which 2 S are now 3.04 to 3.42 Å away), and lies 0.4 Å off the site, and 2 S atoms have moved 0.6 to 0.7 Å off their sites, and two S have formed a bond of 2.12 Å. At a charge of +1, with one unpaired electron and 82% of the atoms' spin on three S, it has 2 S at 2.12 Å, where Cd had 4 S at 2.54 Å (of which 2 S are now 2.96 Å away), and lies 0.5 Å off the site. At a charge of 0, it has 2 S at 2.12 to 2.23 Å, where Cd had 4 S at 2.54 Å (of which 2 S are now 2.79 to 3.28 Å away), and lies 0.7 Å off the site. At a charge of −1, with one unpaired electron and 82% of the atoms' spin on two S, it has 2 S at 2.11 to 2.68 Å, where Cd had 4 S at 2.54 Å (of which 2 S are now 2.94 to 3.34 Å away), and lies 1.0 Å off the site. At a charge of −2, it has 1 S at 2.09 Å, where Cd had 4 S at 2.54 Å (of which 3 S are now 2.95 to 3.30 Å away), and lies 1.1 Å off the site.", "At a charge of +4, DD-RSH-CAM leaves a force of 0.7 eV/Å, net of any in the perfect cell, on an atom of a localised state that misses being stable by 0.28 eV, so that state might gain up to some tenths of an eV by relaxing."], "on_the_method": {"known_error": "This sort of defect wasn't checked systematically, but donors' levels deeper than 0.1 eV were 0.4 eV from measured ones on average, and anion vacancies' 0.2 eV."}}, "run_times": {"this_property": ["Our DFT code, r²SCAN DFPT permittivity and Born charges with their ground state (8 atoms, 5×5×5 k-mesh, further k-points of its own for the field's response): 11 s on 16 vCPUs (AMD EPYC).", "Our DFT code, RPA@r²SCAN dielectric matrix at one q-point with its ground state (8 atoms, 4 k-points, 636 empty bands, 150 eV screening cutoff): 13 s on 16 vCPUs (Intel Xeon).", "Our DFT code, DD-RSH-CAM single point (8 atoms, 75 k-points): 33 s on 16 vCPUs (Intel Xeon).", "Our DFT code, r²SCAN single point (8 atoms, 75 k-points): 7 s on 4 vCPUs (Intel Xeon).", "Our DFT code, HSE06 single point (8 atoms, 75 k-points): 28 s on 16 vCPUs (Intel Xeon).", "Our DFT code, r²SCAN single point with band energies (8 atoms, 147 k-points, bands at 4 k-points): 8 s on 4 vCPUs (Intel Xeon).", "Our DFT code, r²SCAN DFPT Γ-point phonons, permittivity and Born charges with their ground state (8 atoms, 5×5×5 k-mesh, further k-points of its own for the field's response): 19 s on 16 vCPUs (AMD EPYC).", "pydefect, finite-size charge corrections, 36 runs: 2 to 4 s each on 4 vCPUs (Intel Xeon), summing to 89 s.", "Its runs, timed or not, include those on the perfect crystal, and the semilocal search for the defect's structures."]}}